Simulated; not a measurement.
{"formula": "Rb3AmO4", "space_group": "P2/c", "property": "electric field gradients and quadrupole couplings", "method": {"name": "r²SCAN", "program": "dft", "known_error": "In our tests on 74 crystals, none a known magnet or with a U, 83 quadrupole couplings lay typically 10% from the measured ones, but small ones can be far off, and in four salts with nearly degenerate d orbitals Fe's Mössbauer splittings were mostly 1.6 to 3 times too large."}, "notes": ["The gradients are for atoms at rest. Vzz is the tensor's principal value of largest size. A coupling is the size of eQVzz/h, for the isotope's tabulated quadrupole moment Q (Stone, IAEA, INDC(NDS)-0833, 2021). A site's number counts its element's sites in the structure's order.", "Spin–orbit coupling is left out, which can move the gradients at and beside Am. In our tests it moved some heavy elements' by next to nothing, and Bi's in Bi₂Se₃ by over half.", "The gradients are those of the magnetic state, whose order, uneven filling of the orbitals or slight distortion can give a site a gradient or an asymmetry that the structure's symmetry forbids. Where it makes a site's atoms differ, the largest is given. An NQR line leaves out the hyperfine field of that order, which would split it.", "The remaining notes are on the crystal's structure and ground state.", "Nearly all the compounds of Am from which the hull is built are copies of like elements' compounds, so a missing competing phase is likelier than usual.", "A partly filled 5f shell has several states in r²SCAN, and a calculation can end in one that is up to 0.1 eV per atom above the lowest, with another gap and another ranking of the magnetic orders. In our tests against measurement, r²SCAN bound trivalent americium too weakly, by about 0.8 eV for each Am atom, and tetravalent by 0.4. So it can make americium divalent where it really isn't.", "r²SCAN puts the filled 5f levels of americium too high and the empty ones too low, so the real gap may be much wider than r²SCAN's, as it was by 1.5 to 2 eV in our tests of three dioxides.", "r²SCAN can choose the wrong magnetic order, or give one to a crystal that really has none."], "caution": "Some of these results are doubtful; see the notes after them.", "values": {"sites": {"Rb1": {"Vzz_1e21_V_per_m2": -14.5, "asymmetry": 0.14, "Vzz_axis": "at 33° to its shortest bond (to O)", "isotope": "87Rb", "quadrupole_coupling_size_MHz": 46.7, "highest_NQR_line_MHz": 23.4}, "Rb2": {"Vzz_1e21_V_per_m2": -14.6, "asymmetry": 0.16, "Vzz_axis": "at 15° to its shortest bond (to O)", "isotope": "87Rb", "quadrupole_coupling_size_MHz": 47.0, "highest_NQR_line_MHz": 23.6}, "Rb3": {"Vzz_1e21_V_per_m2": -9.77, "asymmetry": 0.98, "isotope": "87Rb", "quadrupole_coupling_size_MHz": 31.6, "highest_NQR_line_MHz": 18.1}, "Am": {"Vzz_1e21_V_per_m2": null}, "O1": {"Vzz_1e21_V_per_m2": 4.81, "asymmetry": 0.45, "isotope": "17O", "quadrupole_coupling_size_MHz": 2.98, "highest_NQR_line_MHz": 0.861}, "O2": {"Vzz_1e21_V_per_m2": -4.57, "asymmetry": 0.72, "isotope": "17O", "quadrupole_coupling_size_MHz": 2.83, "highest_NQR_line_MHz": 0.783}}}, "structure": {"cell": {"a": 6.822, "b": 7.771, "c": 6.289, "beta": 108.42}, "sites": [["Rb", "2e", 0, 0.1166, 0.25], ["Rb", "2e", 0, 0.6372, 0.25], ["Rb", "2f", 0.5, 0.3886, 0.25], ["Am", "2f", 0.5, 0.8935, 0.25], ["O", "4g", 0.302, 0.2942, 0.5732], ["O", "4g", 0.3273, 0.0864, 0.0089]], "relaxed_in": "r²SCAN", "starting_structure": "a guess, made by putting other elements into another crystal's structure, with its cell estimated from like compounds, by learned potentials and a fit to DFT's volumes"}, "ground_state": {"method": "r²SCAN", "program": "dft", "energy_above_hull_meV_per_atom": 0, "magnetic_order": "ferromagnetic", "kind_of_order_is_decided_in_this_method": false}, "notes_on_the_results": {"notes": ["In 10²¹ V/m², Vzz comes out as −25.4 (asymmetry 0.75) at Am. That isn't given as a value, since the f shell may be partly filled, and this calculation can't be relied on for which of its orbitals are filled.", "Where the asymmetry is near 1, Vzz's sign and axis say little.", "The remaining notes are on the crystal's structure and ground state.", "The ground state's moments on americium are the spins alone, without the orbital moments that spin–orbit coupling brings. The real moments on americium, and their order, may be quite different, or they may vanish.", "The magnetic order is undecided, since the lowest states are too close to rank with confidence."]}, "run_times": {"this_property": ["r²SCAN single point with electric field gradients (16 atoms, 120 k-points, spin-polarised): 39 s on 16 vCPUs (Intel Xeon)."]}}